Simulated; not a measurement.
{"formula": "Y2Te5O13", "space_group": "P-1", "property": "refractive index and optical absorption", "method": {"name": "r²SCAN+rVV10 by independent particles, moved to HSE06's gap, without excitons, local fields, phonons or spin–orbit coupling", "program": "dft", "known_error": "In our tests on 54 crystals with direct gaps over 1.2 eV, it missed the refractive index measured below the gap by 3% on average, while Abbe numbers were about a quarter too high, and absorption near the edge was often only half the measured."}, "notes": ["Local fields would lower the index and the absorption most for light polarised perpendicular to its layers. In our tests on four layered semiconductors, that index less the one within the layers was 0.2 to 0.6 too high, so a large birefringence may be half the real one, and a small one many times too small or of the wrong sign. If p, d or f levels of Te form a band edge, spin–orbit coupling mixes them, which can brighten a weak or forbidden transition, though not one that parity forbids, and can shrink the spread between polarisations.", "Coordinates of k are in the reciprocal axes of the conventional cell.", "The remaining notes are on the crystal's structure and ground state.", "The gap in r²SCAN+rVV10 is typically 20 to 30% too narrow, by our tests."], "values": {"refractive_index_at_long_wavelengths": 2.07, "electronic_permittivity": 4.3, "refractive_index_at_589_nm": 2.13, "refractive_index_at_589_nm_by_polarisation": {"at 40° from c": 2.1, "at 15° from b": 2.13, "at 38° from a": 2.17}, "birefringence_at_long_wavelengths": 0.064, "birefringence_at_589_nm": 0.073, "abbe_number": 25, "onset_of_direct_absorption_at_1_per_μm_eV": 4.29, "onset_above_band_gap_eV": 0.09, "onset_of_direct_absorption_at_10_per_μm_eV": 4.49, "direct_absorption_at_589_nm_per_μm": 0, "efficiency_of_an_ideal_solar_cell_0.5_μm_thick_by_direct_absorption_percent": 0.0}, "structure": {"cell": {"a": 6.939, "b": 8.597, "c": 10.488, "alpha": 88.82, "beta": 86.72, "gamma": 74.97}, "sites": [["Y", "2i", 0.0028, 0.2632, 0.2627], ["Y", "2i", 0.4474, 0.4724, 0.3206], ["Te", "2i", 0.1233, 0.3472, 0.6072], ["Te", "2i", 0.1555, 0.8047, 0.1353], ["Te", "2i", 0.2743, 0.3941, 0.9818], ["Te", "2i", 0.2915, 0.8812, 0.4712], ["Te", "2i", 0.4333, 0.9041, 0.8035], ["O", "2i", 0.0464, 0.3495, 0.0628], ["O", "2i", 0.059, 0.0164, 0.1902], ["O", "2i", 0.0622, 0.2691, 0.7804], ["O", "2i", 0.0609, 0.8202, 0.5325], ["O", "2i", 0.1226, 0.4908, 0.3942], ["O", "2i", 0.2351, 0.4953, 0.6843], ["O", "2i", 0.3124, 0.7345, 0.7909], ["O", "2i", 0.3298, 0.7427, 0.2686], ["O", "2i", 0.3327, 0.222, 0.2778], ["O", "2i", 0.3351, 0.5136, 0.1148], ["O", "2i", 0.3417, 0.9836, 0.6249], ["O", "2i", 0.46, 0.1928, 0.0179], ["O", "2i", 0.4651, 0.674, 0.4966]], "relaxed_in": "r²SCAN+rVV10", "starting_structure": "a calculated one from the Materials Project"}, "ground_state": {"method": "r²SCAN+rVV10", "program": "dft", "energy_above_hull_meV_per_atom": 5, "magnetic_order": "none"}, "notes_on_the_results": {"notes": ["Every transition is moved up by 0.78 eV, which makes the least direct gap 4.28 eV, as in HSE06. The band gap in HSE06 is 4.21 eV, and without phonons nothing is absorbed between the two.", "The transition across r²SCAN+rVV10's least direct gap, at a point near k = (0.48, 0.08, −0.05), is weak: its Kane energy 2|p|²/m is 0.52 eV, as a mean over polarisations. The first transition at that point whose mean Kane energy is 1 eV or more lies 0.43 eV higher.", "Some polarisation reaches 1 per μm at 4.28 eV, and at 4.47 eV all of them do, a spread of 0.19 eV. The first polarisation lies at 41° from c and the last at 29° from b, 88° apart.", "Up to 11 eV, the mean ε₂, smoothed, has peaks of 5.5 at 6.6 eV and 4.7 at 8.9 eV.", "The onsets share the error of HSE06's gap. In our tests on crystals other than halides to which it gave 4 to 6 eV, HSE06 missed 14 measured band gaps by 0.4 eV on average, nearly always too narrow, and 28 edges of absorption by as much, either way."]}, "run_times": {"this_property": ["HSE06 single point with band energies (40 atoms, 12 k-points, bands at 9 k-points): 64 s on 32 vCPUs (AMD EPYC).", "r²SCAN+rVV10 single point with independent-particle optics, 2 runs (40 atoms, 32 k-points): 46 s (1 k-point for the optics, 91 empty bands) and 19 min (146 empty bands) on 16 vCPUs (AMD EPYC).", "Together these used 5.8 vCPU-hours."]}}